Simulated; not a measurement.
{"stack_from_the_bottom_up": "Mo(001) | Ni-terminated NiAl(001)", "subject": "The electrical resistance and the adhesion of a clean, sharp join of two conductors, as at the floor of a via in a chip's wiring.", "series": ["Sharp joins of Mo and NiAl (what changes is their faces or their orientation, and with those the strains of the match)", "Sharp joins with Mo(001) (what changes is the other conductor, and with it the match of the lattices)", "Sharp joins with Ni-terminated NiAl(001) (what changes is the other conductor, and with it the match of the lattices)"], "method": {"structure": "Plane-wave PAW r²SCAN in our DFT code, at 0 K, with a smooth cutoff centred on 480 eV and no spin–orbit coupling. The slab has 63 atoms and 40 Å², with vacuum beyond it and a dipole correction. Its crystals share one plane lattice, at which each bulk was relaxed along the normal. Each lead's outer planes keep that bulk's spacing, and the upper ones move as one block. The rest was relaxed with 20 k-points in the plane and 0.2 eV of Gaussian smearing, with spin. The candidate forms were ranked without spin, and only the lowest few were tried with it.", "search": "The learned potentials PET-MAD-XS and PET-MAD proposed forms, in 360 relaxations and short anneals. Those varied each crystal's translation and twin, and the number of each lead's atoms at its face (by whole formula units), which come from or go to its bulk. 2 of 2 independent searches ended within 0.01 J/m² of PET-MAD's lowest. r²SCAN relaxed 6 forms, and the lowest that kept both leads' crystals whole is given, whose start PET-MAD had put 0.09 J/m² over its own. The faces, their terminations and orientation, and the repeat were chosen, and not searched. The interfaces were kept sharp, so mixing and reaction weren't tried.", "resistance": "Landauer transmission at zero bias between two semi-infinite perfect crystals, from plane-wave PAW DFT in our DFT code, in r²SCAN, PBEsol and LAK (the meta-GGA of Lebeda, Aschebrock and Kümmel), all on one structure. The junction's potential comes from a slab of 126 atoms, with about 15 Å or more of each crystal, k-points that span 38 Å or more, a Gaussian smearing of 0.1 eV and no search for lower electronic states. Each crystal's potential comes from a bulk run of its own. The plane waves fade out smoothly around 480 eV in r²SCAN, 360 eV in PBEsol and 570 eV in LAK. The conductance per area, G, is averaged over the electrons' energies at 300 K, with the atoms at rest, and is summed over 130 inequivalent k-points in r²SCAN, on a fixed mesh of 16×16. With G₁ and G₂ the perfect crystals' ballistic conductances, the specific resistance is 1/G − (1/G₁ + 1/G₂)/2, a formula that takes the arriving electrons' directions to be randomised. 1 fΩ m² is 10⁻¹⁵ Ω m².", "adhesion": "The work of adhesion parts two materials. A bare lead is left with a perfect, pure face, for which any atoms come from or go to its bulk. Each half keeps the stack's plane lattice, and was shaken and relaxed by r²SCAN, with no search for reconstructions. The energies are single points with 42 k-points and 0.15 eV of smearing, extrapolated to none, each with a search for lower electronic states, which tries other magnetic orders in r²SCAN only. PBEsol and RPBE use r²SCAN's structures, scaled evenly to their own mean volume of the two leads."}, "checks_and_errors": {"resistance": "This method missed its lab check. On sharp joins of 27 pairs of elemental metals, the main method differed from the resistances measured in cold, mostly sputtered multilayers by a factor of 1.8 on average, with 16 too high, and several off by over threefold. A magnet counted by a quarter of the sum of its two spins' resistances. Without the 4 pairs that mix most in those samples the mean factor was 1.6. Where two pairs' measurements differ by over 75%, it ordered them rightly 83% of the time. Through a layer of h-BN it was many orders of magnitude under the one measurement, whose transferred sheet may not have been in clean contact. We found no usable measurement for a conducting liner, a residue or a compound's join. As a second code, SIESTA with TBtrans repeated 88 of our smaller junctions in PBEsol, on the same structures and by the same formula. Of those, 53 had a liner or residue, and 81 were drawn at random. It gave no result on 2 more. It hadn't finished 2 more. Our DFT code's whole resistance differed from SIESTA's by a median 1.9%, and by at most 17%.", "adhesion": "Works of adhesion missed our lab check, on 12 similar pairs, nearly all with Cu. Clean cells at 0 K differed from the measurements, most of which were made hot, by 99% of their size on average (10 too high).", "our_tests_of_these_stacks": "In 12 stacks, longer leads with refined k-points moved the resistance by under 4%, but by 9% through graphene. In eight, denser k-points moved the work by under 1%. Relaxing 4 Å more of each lead moved the work by up to 3%, and the resistance by up to 4% in six joins and by 5, 9 and 21% through three crystalline films. In 12 joins drawn at random, a search of twice the effort from another seed found a form over 0.01 J/m² lower once, by 0.02 J/m². Another orientation can change both values far more. ", "limits": "A real join is often rough, mixed or contaminated. A small repeat has no widely spaced misfit dislocations, and fixes the crystals' orientation and strain."}, "layers_in_r²SCAN": {"lower Mo": {"crystal": "bcc", "surface_cells": 4, "principal_strains_in_the_plane_percent": [0.8, 0.8], "strain_along_the_normal_percent": -0.5}, "upper NiAl": {"crystal": "CsCl type", "surface_cells": 5, "principal_strains_in_the_plane_percent": [-0.8, -0.8], "strain_along_the_normal_percent": 1.1, "least_angle_between_its_closest_rows_and_those_of_the_crystal_below_deg": 27}, "atoms_added_to_the_lower_and_the_upper_lead's_perfect_face": [0, 0]}, "resistance": {"by_method": {"r²SCAN": {"specific_resistance_fOhm_m2": 2.24, "conductance_per_fOhm_m2": 0.3178, "perfect_crystal's_ballistic_conductance_per_fOhm_m2": {"lower Mo": 1.23, "upper NiAl": 0.997}, "percent_of_channels_reflected": {"lower Mo": 74.1, "upper NiAl": 68.1}, "percent_that_must_reflect_for_want_of_a_channel_at_the_same_wavevector_of_this_cell": {"lower Mo": 43.0, "upper NiAl": 30.0}, "change_in_the_resistance_on_every_other_k_point_percent": -0.4}, "PBEsol": {"specific_resistance_fOhm_m2": 2.1, "conductance_per_fOhm_m2": 0.334, "perfect_crystal's_ballistic_conductance_per_fOhm_m2": {"lower Mo": 1.26, "upper NiAl": 1.01}, "percent_of_channels_reflected": {"lower Mo": 73.5, "upper NiAl": 66.8}, "percent_that_must_reflect_for_want_of_a_channel_at_the_same_wavevector_of_this_cell": {"lower Mo": 43.0, "upper NiAl": 28.0}, "change_in_the_resistance_on_every_other_k_point_percent": 0.0}, "LAK": {"specific_resistance_fOhm_m2": 2.35, "conductance_per_fOhm_m2": 0.305, "perfect_crystal's_ballistic_conductance_per_fOhm_m2": {"lower Mo": 1.18, "upper NiAl": 0.993}, "percent_of_channels_reflected": {"lower Mo": 74.2, "upper NiAl": 69.3}, "percent_that_must_reflect_for_want_of_a_channel_at_the_same_wavevector_of_this_cell": {"lower Mo": 43.0, "upper NiAl": 32.0}, "change_in_the_resistance_on_every_other_k_point_percent": -2.6}}, "range_across_methods_as_percent_of_their_mean": 11.3, "what_it_adds_to_a_via_of_10_by_10_nm_in_r²SCAN_ohm": 22.4, "specific_resistance_if_the_join_scattered_every_electron_at_random_from_r²SCAN's_leads_fOhm_m2": 0.91}, "adhesion": {"lower Mo | upper NiAl": {"work_of_adhesion_J_m2": {"r²SCAN": 4.08, "PBEsol": 4.4, "RPBE": 3.34}, "work_functions_of_the_parted_faces_in_r²SCAN_eV": {"lower half": 4.03, "upper half": 4.61}}}, "with_copper_for_comparison": {"Cu(111) | Mo(001)": {"specific_resistance_fOhm_m2": {"r²SCAN": 0.816, "PBEsol": 0.803, "LAK": 0.829}, "work_of_adhesion_J_m2": {"r²SCAN": 3.32, "PBEsol": 3.56, "RPBE": 2.63}}}, "bonds_and_charges_in_r²SCAN": {"lower Mo | upper NiAl": {"spacing_of_the_two_first_layers_A": 1.54, "their_ranges_of_heights_A": [0.2, 0.99], "pairs_of_the_two_materials": {"Mo-Al": {"shortest_A": 2.92, "within_3.19_A": {"per_nm2": 5.0, "mean_A": 3.03}}, "Mo-Ni": {"shortest_A": 2.29, "within_3.3_A": {"per_nm2": 52.0, "mean_A": 2.7}}}, "atoms_at_the_interface": {"lower Mo": {"Mo": {"atoms": 4, "mean_bader_charge_e": 0.28, "mean_hirshfeld_moment_muB": 0.01}}, "upper NiAl": {"Ni": {"atoms": 5, "mean_bader_charge_e": -1.1, "mean_hirshfeld_moment_muB": 0.0}}}}, "the leads' deeper relaxed planes": {"lower Mo": {"Mo": {"atoms": 12, "mean_bader_charge_e": 0.02, "mean_hirshfeld_moment_muB": -0.03}}, "upper NiAl": {"Al": {"atoms": 10, "mean_bader_charge_e": 1.85, "mean_hirshfeld_moment_muB": 0.0}, "Ni": {"atoms": 5, "mean_bader_charge_e": -1.89, "mean_hirshfeld_moment_muB": 0.0}}}, "net_bader_charge_e_per_nm2": {"lower Mo": 3.4, "upper NiAl": -3.4}}, "notes": ["r²SCAN found moments of up to 1.2 μB in the stack, 1.2 μB in the lower half and 0.4 μB in the upper half, counting the slab's far faces. The other methods' single points lost them, so those moments may be an artefact of r²SCAN."], "structure": {"about": "The relaxed slab. Its first 12 atoms and its next 15 are perfect crystal, which the lower and the upper lead continue.", "cell_A": [[6.3526, 0.0, 0.0], [0.0, 6.3526, 0.0], [0.0, 0.0, 34.0]], "atoms_A": [["Mo", 4.764, 4.764, 9.634], ["Mo", 4.764, 1.588, 9.634], ["Mo", 1.588, 4.764, 9.634], ["Mo", 1.588, 1.588, 9.634], ["Mo", 3.176, 3.176, 8.067], ["Mo", 3.176, 0.0, 8.067], ["Mo", 0.0, 3.176, 8.067], ["Mo", 0.0, 0.0, 8.067], ["Mo", 1.588, 1.588, 6.5], ["Mo", 1.588, 4.764, 6.5], ["Mo", 4.764, 1.588, 6.5], ["Mo", 4.764, 4.764, 6.5], ["Ni", 3.08, 4.561, 23.428], ["Ni", 5.621, 3.29, 23.428], ["Ni", 1.809, 2.02, 23.428], ["Ni", 4.35, 0.749, 23.428], ["Ni", 0.539, 5.831, 23.428], ["Al", 3.715, 2.655, 24.876], ["Al", 6.256, 1.384, 24.876], ["Al", 2.444, 0.114, 24.876], ["Al", 4.985, 5.196, 24.876], ["Al", 1.174, 3.926, 24.876], ["Ni", 3.08, 4.561, 26.323], ["Ni", 5.621, 3.29, 26.323], ["Ni", 1.809, 2.02, 26.323], ["Ni", 4.35, 0.749, 26.323], ["Ni", 0.539, 5.831, 26.323], ["Mo", 3.195, 3.167, 14.33], ["Mo", 3.167, -0.001, 14.304], ["Mo", 6.316, 3.176, 14.352], ["Mo", 0.017, 0.022, 14.331], ["Mo", 1.586, 1.583, 12.754], ["Mo", 1.592, 4.756, 12.766], ["Mo", 4.761, 1.592, 12.79], ["Mo", 4.769, 4.77, 12.78], ["Mo", -0.001, -0.004, 11.199], ["Mo", -0.002, 3.174, 11.201], ["Mo", 3.179, 0.001, 11.193], ["Mo", 3.175, 3.178, 11.2], ["Ni", 3.388, 3.575, 17.069], ["Ni", 5.947, 3.233, 17.363], ["Ni", 1.785, 1.94, 18.019], ["Ni", 3.042, 6.233, 17.027], ["Ni", 0.455, 6.093, 17.455], ["Al", 3.789, 2.579, 19.124], ["Al", 6.171, 1.388, 19.097], ["Al", 2.408, 0.11, 19.262], ["Al", 4.857, 5.179, 18.748], ["Al", 1.297, 4.065, 18.891], ["Ni", 3.113, 4.568, 20.578], ["Ni", 5.622, 3.331, 20.513], ["Ni", 1.804, 2.093, 20.595], ["Ni", 4.383, 0.692, 20.595], ["Ni", 0.455, 5.768, 20.504], ["Al", 3.732, 2.649, 21.992], ["Al", 6.264, 1.389, 21.98], ["Al", 2.42, 0.118, 22.0], ["Al", 4.986, 5.178, 22.012], ["Al", 1.172, 3.945, 21.987], ["Mo", 4.877, 4.955, 15.835], ["Mo", 1.561, 4.622, 15.821], ["Mo", 4.718, 1.536, 15.967], ["Mo", 1.548, 1.629, 15.765]]}, "run_times": ["r²SCAN relaxation of a bulk crystal, in our DFT code, 2 runs (1 to 2 atoms): 7 to 11 s each on 16 vCPUs (AMD EPYC).", "r²SCAN relaxation of the bulk crystals on their common plane lattice, in our DFT code (1 atoms): 33 s on 16 vCPUs (AMD EPYC).", "search for the stack's forms with the learned potentials PET-MAD-XS and PET-MAD, 2 runs (63 atoms): 306 to 379 s each on 16 vCPUs (AMD EPYC).", "r²SCAN relaxation of the stack, in our DFT code, 6 runs (62 to 64 atoms): 144 to 1,477 s each on 16 vCPUs (AMD EPYC, Intel Xeon).", "r²SCAN single point of a strained bulk crystal, in our DFT code (1 atoms): 53 s on 16 vCPUs (AMD EPYC).", "r²SCAN single point, in our DFT code, 3 runs (35 to 63 atoms): 20 to 55 s each on one H200.", "r²SCAN relaxation of the stack, in our DFT code (63 atoms): 19 s on one H200.", "r²SCAN relaxation of one of the parted halves, in our DFT code, 2 runs (28 to 35 atoms): 37 to 102 s each on 16 vCPUs (AMD EPYC).", "r²SCAN single point, in our DFT code, 2 runs (28 to 35 atoms): 434 to 538 s each on 16 vCPUs (AMD EPYC).", "PBEsol relaxation of a bulk crystal, in our DFT code, 2 runs (1 to 2 atoms): 9 to 14 s each on 16 vCPUs (AMD EPYC).", "PBEsol single point, in our DFT code, 3 runs (28 to 63 atoms): 9 to 22 s each on one H200.", "RPBE relaxation of a bulk crystal, in our DFT code, 2 runs (1 to 2 atoms): 8 to 11 s each on 16 vCPUs (AMD EPYC).", "RPBE single point, in our DFT code, 3 runs (28 to 63 atoms): 10 to 19 s each on one H200.", "r²SCAN relaxation of one of the parted halves, in our DFT code (35 atoms): 9 s on one H200.", "r²SCAN transmission in our DFT code (126 atoms): 41 s on one H200.", "PBEsol transmission in our DFT code (126 atoms): 40 s on one H200.", "LAK transmission in our DFT code (126 atoms): 53 s on one H200."]}